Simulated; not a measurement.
{"formula": "CaYAgS3", "space_group": "Cmcm", "property": "Bader charges", "method": {"name": "r²SCAN, with Bader's analysis of the density", "program": "our DFT code", "known_error": "In our tests on over 100 crystals, our DFT code's and VASP's mean charges of an element differed by 0.01 e in the median, and by about 0.3 e at most, in perchlorates, where our DFT code's match a calculation with all the electrons."}, "notes": ["A Bader charge is not an oxidation state: in a salt it's usually smaller, and in an alloy it also counts how the atoms share the space.", "Our own script averages the atoms' charges, and gives any maximum of the density on a bond between two like atoms of a non-metal or metalloid to those atoms.", "The remaining notes are on the crystal's structure and ground state.", "r²SCAN puts Cu's and Ag's filled d levels too high, so such a compound's gap is typically 0.6 to 1.1 eV too narrow, and can close."], "structure": {"cell": {"a": 3.939, "b": 12.929, "c": 10.362}, "sites": [["Ag", "4c", 0, 0.4788, 0.25], ["Ca", "4c", 0, 0.7569, 0.25], ["Y", "4a", 0, 0, 0], ["S", "4c", 0, 0.0999, 0.25], ["S", "8f", 0, 0.3588, 0.0637]], "relaxed_in": "r²SCAN", "starting_structure": "a calculated one from the Alexandria database"}, "values": {"mean_charges_e": {"Ag": 0.18, "Ca": 1.57, "Y": 2.01, "S": -1.25}, "mean_basin_volumes_Å3": {"Ag": 18.7, "Ca": 14.2, "Y": 14.4, "S": 28.2}}, "ground_state": {"method": "r²SCAN", "program": "our DFT code", "energy_above_hull_meV_per_atom": 87, "magnetic_order": "none"}, "run_times": {"this_property": ["Our DFT code, r²SCAN single point with Bader charges (12 atoms, 180 k-points): 28 s on 4 vCPUs (Intel Xeon)."]}}